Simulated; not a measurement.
{"formula": "As2O3", "space_group": "P2_1", "property": "electric field gradients and quadrupole couplings", "method": {"name": "r²SCAN+rVV10", "program": "dft", "known_error": "In our tests on 74 crystals, 83 quadrupole couplings of various elements lay typically 10% from the measured ones, and within 25% four times in five, though small ones can be far off."}, "notes": ["The gradients are for atoms at rest. Vzz is the tensor's principal value of largest size. A coupling is the size of eQVzz/h, for the isotope's tabulated quadrupole moment Q (Stone, IAEA, INDC(NDS)-0833, 2021). A site's number counts its element's sites in the structure's order.", "The remaining notes are on the crystal's structure and ground state.", "The gap in r²SCAN+rVV10 is typically 20 to 30% too narrow, by our tests."], "caution": "The crystal's structure or ground state is in some doubt; see the notes after the results.", "values": {"sites": {"As1": {"Vzz_1e21_V_per_m2": -28.5, "asymmetry": 0.08, "Vzz_axis": "at 59° to its shortest bond (to O)", "isotope": "75As", "quadrupole_coupling_size_MHz": 215, "highest_NQR_line_MHz": 107}, "As2": {"Vzz_1e21_V_per_m2": -27.2, "asymmetry": 0.15, "Vzz_axis": "at 59° to its shortest bond (to O)", "isotope": "75As", "quadrupole_coupling_size_MHz": 205, "highest_NQR_line_MHz": 103}, "As3": {"Vzz_1e21_V_per_m2": -27.1, "asymmetry": 0.11, "Vzz_axis": "at 59° to its shortest bond (to O)", "isotope": "75As", "quadrupole_coupling_size_MHz": 204, "highest_NQR_line_MHz": 102}, "As4": {"Vzz_1e21_V_per_m2": -28.5, "asymmetry": 0.13, "Vzz_axis": "at 59° to its shortest bond (to O)", "isotope": "75As", "quadrupole_coupling_size_MHz": 214, "highest_NQR_line_MHz": 107}, "O1": {"Vzz_1e21_V_per_m2": 12.1, "asymmetry": 0.5, "isotope": "17O", "quadrupole_coupling_size_MHz": 7.48, "highest_NQR_line_MHz": 2.15}, "O2": {"Vzz_1e21_V_per_m2": 12.0, "asymmetry": 0.68, "isotope": "17O", "quadrupole_coupling_size_MHz": 7.42, "highest_NQR_line_MHz": 2.07}, "O3": {"Vzz_1e21_V_per_m2": 12.1, "asymmetry": 0.6, "isotope": "17O", "quadrupole_coupling_size_MHz": 7.49, "highest_NQR_line_MHz": 2.12}, "O4": {"Vzz_1e21_V_per_m2": 11.9, "asymmetry": 0.52, "isotope": "17O", "quadrupole_coupling_size_MHz": 7.38, "highest_NQR_line_MHz": 2.11}, "O5": {"Vzz_1e21_V_per_m2": 11.9, "asymmetry": 0.54, "isotope": "17O", "quadrupole_coupling_size_MHz": 7.38, "highest_NQR_line_MHz": 2.11}, "O6": {"Vzz_1e21_V_per_m2": 11.8, "asymmetry": 0.7, "isotope": "17O", "quadrupole_coupling_size_MHz": 7.28, "highest_NQR_line_MHz": 2.02}}}, "structure": {"cell": {"a": 8.213, "b": 4.505, "c": 8.839, "beta": 102.72}, "sites": [["As", "2a", 0.0805, -0.0198, 0.1238], ["As", "2a", 0.1321, 0.4247, 0.5623], ["As", "2a", 0.368, 1.116, 0.9393], ["As", "2a", 0.4197, 0.5, 0.376], ["O", "2a", 0.0462, 0.7974, 0.9373], ["O", "2a", 0.0733, 0.8062, 0.5356], ["O", "2a", 0.2182, 0.3738, 0.3923], ["O", "2a", 0.2785, 0.1236, 0.1088], ["O", "2a", 0.4601, 0.6737, 0.5658], ["O", "2a", 0.4296, 0.4973, 0.9553]], "relaxed_in": "r²SCAN+rVV10", "starting_structure": "a calculated one from the Materials Project"}, "ground_state": {"method": "r²SCAN+rVV10", "program": "dft", "energy_above_hull_meV_per_atom": 11, "magnetic_order": "none"}, "notes_on_the_results": {"notes": ["By Löwdin's projections, As1's p orbital along the axis of Vzz holds 1.00 electrons, and the two across it 0.57 each on average; As2's p orbital along the axis of Vzz holds 0.97 electrons, and the two across it 0.57 each on average; As4's p orbital along the axis of Vzz holds 0.99 electrons, and the two across it 0.56 each on average. These counts move charge from anions to cations, so they compare only between sites with like neighbours, and to about 0.03 electron. In our tests such counts followed large changes of a gradient, but not always those of about 10%.", "The remaining notes are on the crystal's structure and ground state.", "The crystal's relaxation moved far from the starting structure.", "The crystal lies 11 meV per atom above another structure of this formula, a measured one (COD 9009693) in space group P2_1/c."]}, "run_times": {"this_property": ["r²SCAN+rVV10 single point with electric field gradients (20 atoms, 120 k-points): 16 s on 16 vCPUs (AMD EPYC).", "r²SCAN+rVV10 single point (20 atoms, 120 k-points): 20 s on 16 vCPUs (AMD EPYC).", "Together these used 9.6 vCPU-minutes."]}}